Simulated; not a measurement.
{"formula": "Mn2Au6Ga", "space_group": "P4_2/mnm", "property": "relaxed structure and formation energy", "method": {"name": "r²SCAN", "program": "dft", "known_error": "On magnetic metals in our tests, it missed measured formation enthalpies by 0.08 eV per atom and volumes by 2% on average. Its competing phases and elements may have used any of our builds. Put on one zero, their energies agreed within 0.13 meV per atom in nine of ten, but about one magnetic run in fifty ended in another state."}, "notes": ["A learned potential took the relaxation's first steps, and DFT finished it. No distortion of lower symmetry was looked for, except any that an order of spins or orbitals brings, so the crystal may be unstable against one.", "The values with spin–orbit coupling rest on a further run, with no atom moved and the spins started along c. All the others leave it out.", "The hull is built from a list of measured and predicted phases of these elements, in the same method. Most of those were relaxed by a learned potential and then loosely by DFT, which in a few left the potential's cell as it was.", "In our tests the cohesive energies of 22 transition metals missed by 0.4 eV per atom on average, and a compound carries its elements' errors in proportion.", "The states at the Fermi level are averaged over about 0.1 eV.", "A label such as Au1 counts that element's sites, in the structure's order.", "The formation energy is relative to antiferromagnetic δ-Mn (lower in r²SCAN than its usual form), fcc Au and α-Ga.", "Our list of phases has no other structure of this formula, so none was compared.", "r²SCAN can give a metal moments that are too large, or that the real one lacks, and can choose the wrong order."], "caution": "Some of these results are doubtful; see the notes after them.", "values": {"formation_energy_eV_per_atom": -0.223, "energy_above_hull_meV_per_atom": 31, "cohesive_energy_eV_per_atom": 3.54, "band_gap_eV": 0.0, "states_at_fermi_level_per_eV_per_atom": 0.32, "unenhanced_sommerfeld_coefficient_mJ_per_K2_per_mol_of_atoms": 0.75, "density_g_per_cm3": 15.0, "volume_Å3_per_atom": 16.75, "magnetic_order": "ferromagnetic", "kind_of_order_is_decided_in_this_method": false, "net_moment_μB_per_formula_unit": 8.78, "formation_energy_with_spin_orbit_eV_per_atom": -0.232, "band_gap_with_spin_orbit_eV": 0.0, "states_at_fermi_level_with_spin_orbit_per_eV_per_atom": 0.31, "dimensions_of_bonding": 3, "is_polar": false, "nearest_neighbours_Å": {"Au–Ga": 2.66, "Mn–Au": 2.78}, "neighbours": {"Mn": "10 Au at 2.78 to 2.93 Å and 2 Ga at 3.13 Å [cuboctahedron]", "Au1": "2 Ga at 2.66 Å, 4 Mn (2 at 2.83 and 2 at 2.93 Å) and 6 Au (2 at 2.91 and 4 at 2.97 Å)", "Au2": "1 Ga at 2.76 Å, 3 Mn (1 at 2.78 and 2 at 2.79 Å) and 8 Au (1 at 2.91, 3 at 2.97 and 4 at 2.98 Å) [cuboctahedron]", "Ga": "8 Au (4 at 2.66 and 4 at 2.76 Å) and 4 Mn at 3.13 Å [distorted cuboctahedron]"}, "lowest_mixture_of_other_formulas": [{"formula": "MnAu2", "space_group": "I4/mmm", "share_of_atoms": 0.583, "formation_energy_eV_per_atom": -0.299, "structure_is_from": "the Materials Project"}, {"formula": "Au3Ga2", "space_group": "Pnma", "share_of_atoms": 0.278, "formation_energy_eV_per_atom": -0.187, "structure_is_from": "Alexandria"}, {"formula": "MnAu4", "space_group": "I4/m", "share_of_atoms": 0.139, "formation_energy_eV_per_atom": -0.199, "structure_is_from": "the Materials Project"}], "energy_above_that_mixture_meV_per_atom": 31}, "structure": {"cell": {"a": 8.452, "c": 4.22}, "sites": [["Mn", "4f", 0.3065, 0.3065, 0], ["Au", "4g", 0.3639, 0.6361, 0], ["Au", "8i", 0.0218, 0.6745, 0], ["Ga", "2a", 0, 0, 0]], "relaxed_in": "r²SCAN", "before_relaxation": {"source": "a calculated one from the Alexandria database", "space_group": "P4_2/mnm", "cell": {"a": 8.515, "c": 4.235}, "sites": [["Mn", "4f", 0.3096, 0.3096, 0], ["Au", "4g", 0.3598, 0.6402, 0], ["Au", "8i", 0.0194, 0.6751, 0], ["Ga", "2a", 0, 0, 0]]}}, "notes_on_the_results": {"notes": ["The magnetic order is undecided, since the lowest states are too close to rank with confidence."]}, "run_times": {"relaxation_and_ground_state": ["The learned potential PET-OMat, first guess at the structure, which DFT may not use (18 atoms): 7 s on 4 vCPUs (Intel Xeon).", "r²SCAN single point (18 atoms, 32 k-points, spin-polarised): 16 s on 4 vCPUs (AMD EPYC).", "r²SCAN single point, 19 runs (spin-polarised): from 9 s (18 atoms, 256 k-points, light settings) to 4.7 min (72 atoms, 64 k-points, light settings) on 16 vCPUs, summing to 16 min.", "r²SCAN relaxation, 4 runs (spin-polarised): from 21 s (18 atoms, 300 k-points, 5 steps) to 1.7 min (36 atoms, 144 k-points, 4 steps) on 16 vCPUs, summing to 3.9 min.", "r²SCAN single point with band energies (18 atoms, 288 k-points, bands at 103 k-points, spin-polarised): 58 s on 16 vCPUs (Intel Xeon).", "r²SCAN single point with density of states (18 atoms, 64 k-points, 512-point k-mesh for the density of states, spin-polarised): 22 s on 16 vCPUs (AMD EPYC).", "r²SCAN+SOC single point with density of states (18 atoms, 64 k-points, 512-point k-mesh for the density of states): 1.8 min on 16 vCPUs (Intel Xeon).", "Together these used 6.3 vCPU-hours."]}}